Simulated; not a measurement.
{"series": "Ir(CH2CHCH2)3*, on the clean faces of conductors", "what_changes": "the face", "about": "These values are gathered from the members' own records, and the series may have further members that aren't given here. A pair of members is compared in the methods that have both. The methods disagree on it if two put it in opposite orders, each by more than any stated margin, and it's otherwise too close to tell if one is within that margin. Signs are counted likewise. A percentage is null where the mean size is within the margin. Agreement between methods doesn't show that they're right.", "quantities": [{"quantity": "the energy of Ir(CH2CHCH2)3(g) → Ir(CH2CHCH2)3*, in eV", "methods_and_checks": ["Plane-wave PAW DFT. rev-vdW-DF2 made the structures and vibrations, from starts that learned potentials proposed, and r²SCAN+rVV10, optB88-vdW and RPBE are single points on those structures. optB88-vdW is close kin to rev-vdW-DF2, so their agreement shows little, and RPBE has no dispersion, so it binds large fragments too weakly. A star marks what is adsorbed. Each fragment is alone in its cell on a clean face, where a film that grows is crowded and rough. Energies are electronic, with no zero-point energy unless they say so. Against 9 binding energies of H, O and small molecules on Ru, Rh and Ir, derived from measurements, the mean absolute error was 0.33 eV (29% of the mean size) in rev-vdW-DF2, 0.49 (43%) in r²SCAN+rVV10, 0.33 (29%) in optB88-vdW and 0.29 (25%) in RPBE. In rev-vdW-DF2, all of them were too strong. RPBE's error is mostly that of NH₃ and two alkanes, which it binds too weakly or not at all. In rev-vdW-DF2, 7 differences between them of over 0.2 eV (0.61 on average) were 25% off, and 100% had the right sign. So rev-vdW-DF2 missed our pass mark (0.2 eV and 25%, with differences under 50% off and 85% right in sign). Trends between faces are barely tested. No measured case had a halogen, a precursor or a large ligand, or was on Mo or a compound. In all 26 whole reactions that were checked against tabulated enthalpies (of metal halides, carbonyls and RuO₄), all four methods put the way from the gaseous precursor to the film too far uphill, by a mean 1.6 to 1.9 eV a molecule (47% to 57% of the mean size). Their spread doesn't show this error, and how it's shared among the steps is unknown."], "members": [{"member": "Ir(100)", "rev-vdW-DF2": -1.79, "r²SCAN+rVV10": -2.21, "optB88-vdW": -1.79, "RPBE": -0.21}, {"member": "Ir(111)", "rev-vdW-DF2": -1.47, "r²SCAN+rVV10": -1.8, "optB88-vdW": -1.54, "RPBE": 0.05}, {"member": "Ir(211)", "rev-vdW-DF2": -5.52, "r²SCAN+rVV10": -6.32, "optB88-vdW": -5.32, "RPBE": -2.86}, {"member": "IrAl(110)", "rev-vdW-DF2": -0.73, "r²SCAN+rVV10": -0.98, "optB88-vdW": -0.77, "RPBE": 0.46}, {"member": "IrSi(011)", "rev-vdW-DF2": -2.29, "r²SCAN+rVV10": -2.62, "optB88-vdW": -2.4, "RPBE": -0.66}], "agreement": {"margin": 0.05, "all methods but RPBE": {"on_each_member's_sign": {"agree": 5, "disagree": 0}, "on_each_pair's_order": {"agree": 10, "disagree": 0}}, "all methods": {"on_each_member's_sign": {"agree": 3, "disagree": 1, "too_close_to_tell": 1}, "on_each_pair's_order": {"agree": 10, "disagree": 0}}, "r²SCAN+rVV10 against rev-vdW-DF2": {"on_each_member's_sign": {"agree": 5, "disagree": 0}, "on_each_pair's_order": {"agree": 10, "disagree": 0}, "mean_difference": -0.426, "mean_absolute_difference_as_percent_of_the_mean_size": 18.1, "mean_absolute_difference_in_changes_between_members_as_percent_of_their_mean_size": 11.4}, "optB88-vdW against rev-vdW-DF2": {"on_each_member's_sign": {"agree": 5, "disagree": 0}, "on_each_pair's_order": {"agree": 10, "disagree": 0}, "mean_difference": -0.004, "mean_absolute_difference_as_percent_of_the_mean_size": 3.6, "mean_absolute_difference_in_changes_between_members_as_percent_of_their_mean_size": 6.6}, "RPBE against rev-vdW-DF2": {"on_each_member's_sign": {"agree": 3, "disagree": 1, "too_close_to_tell": 1}, "on_each_pair's_order": {"agree": 10, "disagree": 0}, "mean_difference": 1.72, "mean_absolute_difference_as_percent_of_the_mean_size": 72.7, "mean_absolute_difference_in_changes_between_members_as_percent_of_their_mean_size": 29.3}}}]}